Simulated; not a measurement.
{"formula": "HfFe4P2", "space_group": "P4_2/mnm", "property": "electric field gradients and quadrupole couplings", "method": {"name": "r²SCAN", "program": "dft", "known_error": "In our tests on 74 crystals, none a known magnet or with a U, 83 quadrupole couplings lay typically 10% from the measured ones, but small ones can be far off, and in four salts with nearly degenerate d orbitals Fe's Mössbauer splittings were mostly 1.6 to 3 times too large."}, "notes": ["The gradients are for atoms at rest. Vzz is the tensor's principal value of largest size. A coupling is the size of eQVzz/h, for the isotope's tabulated quadrupole moment Q (Stone, IAEA, INDC(NDS)-0833, 2021).", "Spin–orbit coupling is left out, which can move the gradients at and beside Hf. In our tests it moved some heavy elements' by next to nothing, and Bi's in Bi₂Se₃ by over half.", "The gradients are those of the magnetic state, whose order, uneven filling of the orbitals or slight distortion can give a site a gradient or an asymmetry that the structure's symmetry forbids. Where it makes a site's atoms differ, the largest is given. An NQR line leaves out the hyperfine field of that order, which would split it.", "The remaining notes are on the crystal's structure and ground state.", "r²SCAN puts the magnetic metals Cr, Fe and Co too low in energy beside many of their compounds, so one that has been made can seem unstable, most of all where that element is among its competing phases.", "r²SCAN can give a metal moments that are too large, or that the real one lacks, and can choose the wrong order."], "caution": "Some of these results are doubtful; see the notes after them.", "structure": {"cell": {"a": 6.994, "c": 3.621}, "sites": [["Hf", "2a", 0, 0, 0], ["Fe", "8i", 0.1609, 0.5897, 0], ["P", "4f", 0.2899, 0.2899, 0]], "relaxed_in": "r²SCAN", "starting_structure": "a calculated one, made by putting other elements into a structure from the Materials Project or the Crystallography Open Database and relaxing it with the learned potential PET-OMat"}, "values": {"sites": {"Hf": {"Vzz_1e21_V_per_m2": 2.24, "asymmetry": 0.67, "Vzz_axis": "at right angles to c", "isotope": "177Hf", "quadrupole_coupling_size_MHz": 183, "highest_NQR_line_MHz": 37.3}, "Fe": {"Vzz_1e21_V_per_m2": -2.35, "asymmetry": 0.28}, "P": {"Vzz_1e21_V_per_m2": 0.63, "asymmetry": 0.42}}}, "ground_state": {"method": "r²SCAN", "program": "dft", "energy_above_hull_meV_per_atom": 7, "magnetic_order": "ferromagnetic"}, "notes_on_the_results": {"notes": ["At Fe and P, a coarser mesh of k-points may change the gradient by up to a quarter, or by 0.04 × 10²¹ V/m² where it is small."]}, "run_times": {"this_property": ["r²SCAN single point with electric field gradients, 2 runs (14 atoms, spin-polarised): 36 s (504 k-points) and 63 s (1,078 k-points) on 16 vCPUs (AMD EPYC)."]}}